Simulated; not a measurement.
{"formula": "Ag2SeO4", "space_group": "Fddd", "property": "Seebeck coefficient against doping and temperature", "of": {"carriers": "electrons"}, "method": {"name": "Boltzmann equation at a constant relaxation time, on HSE06's bands with spin–orbit coupling, as our own script fitted them to its levels and r²SCAN's", "program": "The DFT code and BoltzTraP2 26.3.1", "known_error": "In our tests on 16 doped crystals with gaps under 1 eV in r²SCAN, it missed 66 measured coefficients by 20 μV/K in the median, and nine in ten by under 70."}, "notes": ["BoltzTraP2 interpolated the bands from 174 k-points that symmetry leaves distinct, and misses further points near the edges by about 2 meV.", "Each mass is that of one parabolic band with as many electrons and the same conductivity or Seebeck coefficient.", "The values without an axis are for grains of all orientations side by side.", "While one sign of carrier conducts, the coefficient depends on how the relaxation time changes with energy, and not on its length. The second set of values has scattering in proportion to the density of states, which in doped crystals missed measurements by more, nearly always falling short, and sometimes had the wrong sign.", "The highest power factor is sought among the dopings of 10¹⁷ to 10²¹ per cm³ that give the coefficient the carriers' own sign, and leave the Fermi level within 0.5 eV of the gap.", "Doping only moves the Fermi level in the static crystal's bands, which is crude at 10²¹ per cm³. Phonon drag and polarons are left out, and whether the crystal can be so doped or so heated isn't calculated.", "The remaining notes are on the crystal's structure and ground state.", "r²SCAN puts Cu's and Ag's filled d levels too high, so such a compound's gap is typically 0.8 to 1.5 eV too narrow, and can close."], "caution": "Some of these results are doubtful; see the notes after them.", "values": {"net_doping_per_cm3": [1e+18, 1e+19, 1e+20, 1e+21], "seebeck_coefficient_microvolt_per_K": {"300 K": [-366, -179, -52, null], "600 K": [-456, -262, -99, null], "900 K": [-510, -314, -137, null]}, "seebeck_coefficient_with_scattering_by_density_of_states_microvolt_per_K": {"300 K": [-317, -139, -32, null], "600 K": [-408, -216, -66, null], "900 K": [-460, -265, -97, null]}, "seebeck_coefficient_by_axis_microvolt_per_K": {"a": {"300 K": [-366, -179, -52, null], "600 K": [-456, -262, -99, null], "900 K": [-510, -314, -136, null]}, "b": {"300 K": [-366, -180, -52, null], "600 K": [-456, -262, -99, null], "900 K": [-510, -314, -137, null]}, "c": {"300 K": [-366, -179, -52, null], "600 K": [-456, -262, -99, null], "900 K": [-510, -314, -137, null]}}, "conductivity_over_relaxation_time_1e18_per_ohm_m_s": {"300 K": [0.075, 0.75, 7.1, null], "600 K": [0.073, 0.73, 7.0, null], "900 K": [0.071, 0.71, 6.9, null]}, "conductivity_over_relaxation_time_by_axis_1e18_per_ohm_m_s": {"a": {"300 K": [0.066, 0.66, 6.3, null], "600 K": [0.065, 0.64, 6.2, null], "900 K": [0.063, 0.63, 6.1, null]}, "b": {"300 K": [0.072, 0.72, 6.8, null], "600 K": [0.07, 0.7, 6.7, null], "900 K": [0.069, 0.68, 6.6, null]}, "c": {"300 K": [0.087, 0.86, 8.1, null], "600 K": [0.084, 0.84, 8.0, null], "900 K": [0.082, 0.82, 7.9, null]}}, "fermi_level_above_the_conduction_band_bottom_eV": {"300 K": [-0.04, 0.03, 0.2, null], "600 K": [-0.14, -0.01, 0.19, null], "900 K": [-0.26, -0.08, 0.17, null]}, "conductivity_mass_in_electron_masses": {"300 K": [0.38, 0.38, 0.4, null], "600 K": [0.39, 0.39, 0.4, null], "900 K": [0.4, 0.4, 0.41, null]}, "seebeck_mass_in_electron_masses": {"300 K": [0.37, 0.37, 0.38, null], "600 K": [0.37, 0.38, 0.38, null], "900 K": [0.38, 0.38, 0.39, null]}, "highest_power_factor_over_relaxation_time_1e10_W_per_m_K2_s": {"300 K": 2.5, "600 K": 7.1, "900 K": 13}, "doping_at_that_power_factor_per_cm3": {"300 K": 2e+19, "600 K": 6e+19, "900 K": 1e+20}, "seebeck_coefficient_at_that_power_factor_microvolt_per_K": {"300 K": -131, "600 K": -133, "900 K": -134}, "gap_of_these_bands_eV": 2.16}, "structure": {"origin_choice": 2, "cell": {"a": 5.818, "b": 11.063, "c": 12.824}, "sites": [["Ag", "16f", 0.125, 0.427, 0.125], ["Se", "8a", 0.125, 0.125, 0.125], ["O", "32h", 0.0347, 0.2856, 0.4492]], "relaxed_in": "r²SCAN", "starting_structure": "a measured one from the Crystallography Open Database"}, "ground_state": {"method": "r²SCAN", "program": "dft", "energy_above_hull_meV_per_atom": 0, "magnetic_order": "none"}, "notes_on_the_results": {"notes": ["The bands are r²SCAN's, corrected by a fit to HSE06's own levels at 38 k-points. Near the edges the fit misses a point that is left out of it by about 3 meV, on average.", "The bands have a gap of 2.16 eV, against a gap of 0.88 eV in r²SCAN with spin–orbit coupling.", "Within 0.3 eV of their bottom, the conduction bands have minima at Γ (one valley).", "A null Seebeck coefficient at one doping is where the Fermi level would lie over 0.5 eV beyond the gap, which wasn't calculated.", "The remaining notes are on the crystal's structure and ground state.", "Its cell's b ends 6% longer than in the measured structure from which it began, which is beyond the usual error."]}, "run_times": {"this_property": ["r²SCAN+SOC single point with band energies, 7 runs (14 atoms, 96 k-points): from 14 s (bands at 5 k-points) to 31 s (bands at 60 k-points) on 16 vCPUs (AMD EPYC), summing to 2.5 min.", "Gaussian-process model of a hybrid's correction to the bands, 3 runs: 1 to 2 s each on 4 vCPUs (AMD EPYC), summing to 5 s.", "HSE06+SOC single point with band energies, 3 runs (14 atoms, 3×3×3 k-mesh, light settings): from 2.2 min (bands at 12 k-points) to 2.6 min (bands at 9 k-points) on 16 vCPUs (AMD EPYC), summing to 7.2 min.", "BoltzTraP2, band interpolation and Boltzmann transport (14 atoms, 10 bands, 174 irreducible k-points): 5 s on 4 vCPUs (AMD EPYC).", "BoltzTraP2, band interpolation and search for valleys (14 atoms, 10 bands, 174 irreducible k-points): 4 s on 4 vCPUs (AMD EPYC).", "Together these used 2.6 vCPU-hours."]}}